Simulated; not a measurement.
{"molecule": "RhCp(CNMe)", "what": "How (cyclopentadienyl)(methyl isocyanide)rhodium ionises, takes up an electron and breaks into ions, in the gas", "formula": "C7H8NRh", "ligands": {"Cp": "cyclopentadienyl", "CNMe": "methyl isocyanide"}, "about": "Each species is calculated as one molecule in vacuum, in its lowest form found. Molecules are chosen to fill series, and some have never been made.", "series": ["The ions of MCp(CNMe), in the gas", "The ions of RhCpL (L neutral), in the gas", "Ions by the loss of Cp from MCp(CNMe), in the gas", "Ions by the loss of Cp from RhCpL (L neutral), in the gas", "Ions by the loss of CNMe from MCp(CNMe), in the gas", "Ions by the loss of L from RhCpL (L neutral), in the gas"], "method": {"program": "PySCF 2.15.1, with density fitting. Our own code converges most of its orbitals, by direct minimisation, moves the atoms, and does some of its sums in a faster order.", "structures": "Relaxed in ωB97X-D3(BJ) and def2-TZVP (def2-SVP on C and H past 12 atoms), with core potentials beyond Kr, and with diffuse s and p functions for an anion. Differences of its forces gave the harmonic vibrations. Hirshfeld's charges and spins rest on spherical, spin-restricted Hartree–Fock atoms in their ground configurations, with fractional fillings.", "search": "A neutral's shapes, conformers and spins were searched with the learned potential OrbMol-v2, and then with DFT. Each ion was relaxed in its likely spins, first in def2-SVP, from the neutral's structure, from forms that the potential proposed and, with up to 8 atoms, from stretched and bent ones. It's the lowest form that any start reached, even if its bonds changed. Other isomers weren't searched for, and may lie lower.", "energies": "Differences of single points on those structures, with all electrons and scalar relativity (X2C), in x2c-TZVPPall with diffuse s, p and d functions (on H, x2c-TZVPall with a diffuse s). Each electronic state is the lowest found in ωB97X-D3(BJ), and the other methods start from it. Open shells are unrestricted, and so is a singlet where that was found to lower it. The main method is ωB97M-V, whose VV10 term is added after convergence, and B2GP-PLYP is a double hybrid. Each species has the spin that is lowest in ωB97M-V, unless all three other functionals put another lower. PBE0, and r²SCAN more so, tend to spread a hole or an extra electron too widely, which makes such ions too stable. An anion counts only if it holds its electron, in ωB97M-V and at its own structure, since the energy of one that doesn't depends on the basis.", "shared_terms": "Every method's value includes the same spin–orbit shift, from two-component X2C with Boettger's screening, in a split-valence basis, with 30% exact and 70% non-collinear Slater exchange, whose spin part is scaled where a transition metal's spin would otherwise change. In tests that scaling itself lowered a state by up to 0.14 eV (2% of an ionisation energy), and which states had it isn't recorded. The shift can also miss much of a degenerate level's lowering, which matters most in small radicals of heavy metals. Adiabatic values and thresholds are for 0 K, with the same unscaled zero-point energies. Vertical ones have none. An affinity is positive where the anion lies below the neutral.", "neutrals_whose_search_was_refined_in_PBE0-D3(BJ)_in_dft": ["RhCp(CNMe)", "Cp", "RhCp", "CNMe"]}, "checks_against_measurements": ["On 24 measured vertical ionisation energies of transition metals' compounds (d⁰ and d¹⁰ halides and oxides, metallocenes and two carbonyls), ωB97M-V is off by a mean of 0.22 eV (2.3%), which passes the limit of 5% that was set beforehand, as do its trends. It had no case like this one, so this counts as unchecked.", "On 23 measured adiabatic ionisation energies of transition metals' compounds (small oxides, carbonyls, Cp compounds and three monofluorides), ωB97M-V is off by a mean of 0.22 eV (2.9%), which passes the limit of 5% that was set beforehand, as do its trends. It had no case like this one, so this counts as unchecked.", "On 36 measured adiabatic electron affinities of transition metals' compounds (mostly oxides and carbonyls, with only two halides), ωB97M-V is off by a mean of 0.20 eV (9.8%), which passes the limit of 12% that was set beforehand, as do its trends. It had no case like this one, so this counts as unchecked.", "On 14 measured vertical detachment energies (two thirds of them of metal halides' closed-shell anions), ωB97M-V is off by a mean of 0.13 eV (2.7%), but that is too few to judge. It gave no value for 1 more. Its mean signed error is -2.0%, and its largest is 0.22 eV. Its differences between related molecules are 17% off, and 5 of the 5 that are clearly not zero have the right sign. The other methods' mean errors are PBE0-D3(BJ) 11.1% on 14, r²SCAN-D4 15.0% on 14, B2GP-PLYP-D3(BJ) 5.4% on 14, CCSD(T) 1.2% on 14.", "On 16 measured thresholds of dissociative ionisation (of halomethanes, three hydrides and three carbonyls), ωB97M-V is off by a mean of 0.25 eV (2.1%), which passes the limit of 3% that was set beforehand, as do its trends. It had no case like this one, so this counts as unchecked.", "Vertical affinities and the other thresholds have no check of their own."], "check_of_the_search": "120 of these molecules, of up to 25 atoms, were drawn at random and calculated again from other starts, with twice the search. Of 63 main-group ones, 59 kept their ionisation energies and adiabatic affinity within 0.05 eV (about 0.5% of an ionisation energy), and in 1 a value changed by over 0.2 eV or only one search found the ion. Of 57 with a transition metal, 54 kept their ionisation energies and adiabatic affinity within 0.05 eV (about 0.5% of an ionisation energy), and in none a value changed by over 0.2 eV or only one search found the ion.", "check_in_a_second_code": "Psi4 1.11 repeated ωB97M-V's single points for 56 small molecules drawn at random, from its own first guess and with no search for the electronic state. Of 99 adiabatic ionisation energies and affinities, 88 agree within 0.02 eV (about 0.2% of an ionisation energy, or 1% of an affinity), and 9 differ by over 0.1 eV. In 8 of those Psi4's total energies are the higher, as they would be if it stopped in a higher state. The median difference is 0.3 meV. ", "doubts": ["Some of these results are doubtful; see the notes after them."], "ionisation": {"vertical_ionisation_energy": {"eV": {"ωB97M-V": 6.07, "PBE0-D3(BJ)": 6.11, "r²SCAN-D4": 6.16, "B2GP-PLYP-D3(BJ)": 6.03}, "agreement": "They agree on its sign, and span 0.13 eV (2% of ωB97M-V's).", "of_which_eV": {"spin–orbit": -0.01}}, "adiabatic_ionisation_energy": {"eV": {"ωB97M-V": 5.79, "PBE0-D3(BJ)": 5.85, "r²SCAN-D4": 5.94, "B2GP-PLYP-D3(BJ)": 5.73}, "agreement": "They agree on its sign, and span 0.21 eV (4% of ωB97M-V's).", "of_which_eV": {"zero-point": 0.04, "spin–orbit": 0.0}}, "the_ion's_relaxation_from_the_neutral's_structure_in_ωB97M-V_eV": -0.32, "the_orbital_that_is_emptied_in_ωB97M-V": {"percent_on": {"Rh 4d": 41, "C 2p": 36, "Rh 5s": 17}, "rms_radius_Å": 1.9, "without_that_electron_it_is_a": "doublet"}}, "attachment": {"vertical_electron_affinity": {"eV": {"ωB97M-V": 0.44, "PBE0-D3(BJ)": 0.45, "r²SCAN-D4": 0.55, "B2GP-PLYP-D3(BJ)": 0.85}, "agreement": "They agree on its sign, and span 0.41 eV (93% of ωB97M-V's).", "of_which_eV": {"spin–orbit": 0.0}}, "adiabatic_electron_affinity": {"eV": {"ωB97M-V": 1.07, "PBE0-D3(BJ)": 1.13, "r²SCAN-D4": 1.31, "B2GP-PLYP-D3(BJ)": 1.28}, "agreement": "They agree on its sign, and span 0.24 eV (22% of ωB97M-V's).", "of_which_eV": {"zero-point": 0.06, "spin–orbit": -0.01}}, "anion's_vertical_detachment_energy": {"eV": {"ωB97M-V": 1.6, "PBE0-D3(BJ)": 1.58, "r²SCAN-D4": 1.64, "B2GP-PLYP-D3(BJ)": 1.67}, "agreement": "They agree on its sign, and span 0.09 eV (6% of ωB97M-V's).", "of_which_eV": {"spin–orbit": -0.01}}, "the_ion's_relaxation_from_the_neutral's_structure_in_ωB97M-V_eV": -0.58, "the_extra_electron's_orbital_in_the_relaxed_anion_in_ωB97M-V": {"percent_on": {"Rh 4d": 47, "C 2p": 27, "Rh 5s": 17}, "rms_radius_Å": 1.9, "note": "One of the two states is a broken-symmetry singlet, which can make this orbital too local.", "without_that_electron_it_is_a": "singlet"}}, "breaking": {"a_threshold_is": "The least energy that an electron has to bring, for two parts at rest in their lowest forms. An ion can appear later than that, since no barrier or rate of breaking is calculated, and attachment happens only at the molecule's resonances, which aren't calculated either. A negative threshold means that the step gives out energy. To break a bond into neutrals or an ion pair, an electron usually has to excite the molecule first, which can take several eV more than the energy given. Only the breaks that are listed were calculated, and another, such as one within a ligand or the loss of H2 or HX, may need less.", "breaks": [{"parts": [{"species": "Rh(CNMe)", "name": "(methyl isocyanide)rhodium", "spins": {"Rh(CNMe)": "doublet", "Rh(CNMe)⁺": "triplet", "Rh(CNMe)⁻": "singlet"}, "in_ωB97M-V_eV": {"adiabatic ionisation energy": 6.42, "adiabatic electron affinity": 0.39}}, {"species": "Cp", "name": "cyclopentadienyl radical", "spins": {"Cp": "doublet", "Cp⁺": "triplet", "Cp⁻": "singlet"}, "in_ωB97M-V_eV": {"adiabatic ionisation energy": 8.32, "adiabatic electron affinity": 1.78}}], "thresholds": [{"bond dissociation energy at 0 K": "RhCp(CNMe) → Rh(CNMe) + Cp", "eV": {"ωB97M-V": 2.86, "PBE0-D3(BJ)": 2.93, "r²SCAN-D4": 3.06, "B2GP-PLYP-D3(BJ)": 2.95}, "agreement": "They agree on its sign, and span 0.20 eV (7% of ωB97M-V's).", "of_which_eV": {"zero-point": -0.16, "spin–orbit": -0.06}}, {"dissociative ionisation": "e⁻ + RhCp(CNMe) → Rh(CNMe)⁺ + Cp + 2 e⁻", "eV": {"ωB97M-V": 9.27, "PBE0-D3(BJ)": 9.44, "r²SCAN-D4": 9.73, "B2GP-PLYP-D3(BJ)": 9.62}, "agreement": "They agree on its sign, and span 0.46 eV (5% of ωB97M-V's).", "of_which_eV": {"zero-point": -0.14, "spin–orbit": -0.05}, "dissociation_energy_of_RhCp(CNMe)⁺_into_these_in_ωB97M-V_eV": 3.48}, {"dissociative ionisation": "e⁻ + RhCp(CNMe) → Rh(CNMe) + Cp⁺ + 2 e⁻", "eV": {"ωB97M-V": 11.17, "PBE0-D3(BJ)": 11.17, "r²SCAN-D4": 11.25, "B2GP-PLYP-D3(BJ)": 11.13}, "agreement": "They agree on its sign, and span 0.12 eV (1% of ωB97M-V's).", "of_which_eV": {"zero-point": -0.08, "spin–orbit": -0.06}, "dissociation_energy_of_RhCp(CNMe)⁺_into_these_in_ωB97M-V_eV": 5.38}, {"dissociative attachment": "e⁻ + RhCp(CNMe) → Rh(CNMe)⁻ + Cp", "eV": {"ωB97M-V": 2.47, "PBE0-D3(BJ)": 2.21, "r²SCAN-D4": 2.04, "B2GP-PLYP-D3(BJ)": 1.77}, "agreement": "They agree on its sign, and span 0.70 eV (28% of ωB97M-V's).", "of_which_eV": {"zero-point": -0.18, "spin–orbit": 0.02}, "dissociation_energy_of_RhCp(CNMe)⁻_into_these_in_ωB97M-V_eV": 3.54}, {"dissociative attachment": "e⁻ + RhCp(CNMe) → Rh(CNMe) + Cp⁻", "eV": {"ωB97M-V": 1.07, "PBE0-D3(BJ)": 1.2, "r²SCAN-D4": 1.37, "B2GP-PLYP-D3(BJ)": 1.11}, "agreement": "They agree on its sign, and span 0.30 eV (28% of ωB97M-V's).", "of_which_eV": {"zero-point": -0.16, "spin–orbit": -0.06}, "dissociation_energy_of_RhCp(CNMe)⁻_into_these_in_ωB97M-V_eV": 2.15}, {"ion pair": "e⁻ + RhCp(CNMe) → Rh(CNMe)⁺ + Cp⁻ + e⁻", "eV": {"ωB97M-V": 7.49, "PBE0-D3(BJ)": 7.71, "r²SCAN-D4": 8.04, "B2GP-PLYP-D3(BJ)": 7.79}, "agreement": "They agree on its sign, and span 0.55 eV (7% of ωB97M-V's).", "of_which_eV": {"zero-point": -0.14, "spin–orbit": -0.05}}]}, {"parts": [{"species": "RhCp", "name": "(cyclopentadienyl)rhodium", "spins": {"RhCp": "triplet", "RhCp⁺": "doublet", "RhCp⁻": "quartet"}, "in_ωB97M-V_eV": {"adiabatic ionisation energy": 6.57, "adiabatic electron affinity": 0.5}}, {"species": "CNMe", "name": "methyl isocyanide", "spins": {"CNMe": "singlet", "CNMe⁺": "doublet", "CNMe⁻": "doublet"}, "in_ωB97M-V_eV": {"adiabatic ionisation energy": 11.43, "adiabatic electron affinity, to CNMe⁻ (as loosely held pieces)": -0.23}, "notes": ["CNMe⁻ has 1 stretched or broken N–C bond (3.40 Å). Without the long bond, its pieces are CN (Hirshfeld charge -0.92) and CH3 (Hirshfeld charge -0.08).", "In the search's def2-SVP, the lowest form with the neutral's bonds is a doublet 0.9 eV higher, which may not be a minimum."]}], "thresholds": [{"bond dissociation energy at 0 K": "RhCp(CNMe) → RhCp + CNMe", "eV": {"ωB97M-V": 1.67, "PBE0-D3(BJ)": 1.99, "r²SCAN-D4": 2.27, "B2GP-PLYP-D3(BJ)": 2.03}, "agreement": "They agree on its sign, and span 0.60 eV (36% of ωB97M-V's).", "of_which_eV": {"zero-point": -0.07, "spin–orbit": 0.0}}, {"dissociative ionisation": "e⁻ + RhCp(CNMe) → RhCp⁺ + CNMe + 2 e⁻", "eV": {"ωB97M-V": 8.24, "PBE0-D3(BJ)": 8.53, "r²SCAN-D4": 8.75, "B2GP-PLYP-D3(BJ)": 8.45}, "agreement": "They agree on its sign, and span 0.51 eV (6% of ωB97M-V's).", "of_which_eV": {"zero-point": -0.07, "spin–orbit": 0.0}, "dissociation_energy_of_RhCp(CNMe)⁺_into_these_in_ωB97M-V_eV": 2.45}, {"dissociative ionisation": "e⁻ + RhCp(CNMe) → RhCp + CNMe⁺ + 2 e⁻", "eV": {"ωB97M-V": 13.11, "PBE0-D3(BJ)": 13.18, "r²SCAN-D4": 13.34, "B2GP-PLYP-D3(BJ)": 13.29}, "agreement": "They agree on its sign, and span 0.23 eV (2% of ωB97M-V's).", "of_which_eV": {"zero-point": -0.07, "spin–orbit": 0.0}, "dissociation_energy_of_RhCp(CNMe)⁺_into_these_in_ωB97M-V_eV": 7.32}, {"dissociative attachment": "e⁻ + RhCp(CNMe) → RhCp⁻ + CNMe", "eV": {"ωB97M-V": 1.17, "PBE0-D3(BJ)": 1.36, "r²SCAN-D4": 1.49, "B2GP-PLYP-D3(BJ)": 1.4}, "agreement": "They agree on its sign, and span 0.32 eV (27% of ωB97M-V's).", "of_which_eV": {"zero-point": -0.09, "spin–orbit": 0.0}, "dissociation_energy_of_RhCp(CNMe)⁻_into_these_in_ωB97M-V_eV": 2.24}, {"dissociative attachment": "e⁻ + RhCp(CNMe) → RhCp + CNMe⁻ (as loosely held pieces)", "eV": {"ωB97M-V": 1.9, "PBE0-D3(BJ)": 2.31, "r²SCAN-D4": 2.37, "B2GP-PLYP-D3(BJ)": 2.2}, "agreement": "They agree on its sign, and span 0.47 eV (25% of ωB97M-V's).", "of_which_eV": {"zero-point": -0.32, "spin–orbit": 0.0}, "dissociation_energy_of_RhCp(CNMe)⁻_into_these_in_ωB97M-V_eV": 2.98}, {"ion pair": "e⁻ + RhCp(CNMe) → RhCp⁺ + CNMe⁻ (as loosely held pieces) + e⁻", "eV": {"ωB97M-V": 8.47, "PBE0-D3(BJ)": 8.85, "r²SCAN-D4": 8.85, "B2GP-PLYP-D3(BJ)": 8.63}, "agreement": "They agree on its sign, and span 0.38 eV (4% of ωB97M-V's).", "of_which_eV": {"zero-point": -0.32, "spin–orbit": 0.0}}]}], "notes": ["In ωB97M-V the lowest dissociative ionisation here is e⁻ + RhCp(CNMe) → RhCp⁺ + CNMe + 2 e⁻, at 8.24 eV. It's the lowest in the other methods too.", "In ωB97M-V the lowest dissociative attachment here is e⁻ + RhCp(CNMe) → Rh(CNMe) + Cp⁻, at 1.07 eV. It's the lowest in the other methods too."]}, "structures": [{"species": "RhCp(CNMe)", "spin": "triplet", "⟨S²⟩_in_ωB97M-V": 2.01, "spins_relaxed": ["singlet", "triplet"], "electronic_energies_of_other_low_spins_over_this_one_eV": {"singlet": {"ωB97M-V": 0.05, "PBE0-D3(BJ)": 0.06, "r²SCAN-D4": 0.08, "B2GP-PLYP-D3(BJ)": 0.0, "note": "This is a mixture of spins (⟨S²⟩ is 0.41 in ωB97M-V), so the pure singlet's gap may differ much."}}, "in_ωB97X-D3(BJ)": {"parts": [{"part": "Rh", "count": 1, "Hirshfeld_charge_e": 0.15, "Hirshfeld_spin": 1.52}, {"part": "Cp", "count": 1, "distances_Å": {"Rh–C": [2.249, 2.278, 2.278, 2.321, 2.322]}, "Hirshfeld_charge_e": -0.22, "Hirshfeld_spin": 0.36}, {"part": "CNMe", "count": 1, "distances_Å": {"Rh–C": 1.958}, "Hirshfeld_charge_e": 0.07, "Hirshfeld_spin": 0.12}], "angles_degrees": {"C–Rh–Cp": [139]}, "zero_point_energy_eV": 3.579, "atoms_Å": "Rh 0.000 0.000 0.000; C 1.985 -0.688 -0.803; C 2.240 0.403 0.087; C 1.643 1.573 -0.463; C 1.020 1.213 -1.696; C 1.233 -0.179 -1.908; H 2.354 -1.707 -0.692; H 2.809 0.352 1.015; H 1.664 2.568 -0.021; H 0.480 1.885 -2.362; H 0.896 -0.753 -2.771; C -1.662 0.855 0.584; N -2.612 1.459 0.885; C -3.763 2.206 1.243; H -4.379 1.629 1.947; H -3.461 3.150 1.719; H -4.357 2.430 0.345"}}, {"species": "RhCp(CNMe)⁺", "spin": "doublet", "⟨S²⟩_in_ωB97M-V": 0.76, "spins_relaxed": ["doublet", "quartet"], "starts_relaxed": {"by the learned potential": 36, "by DFT": 3}, "in_ωB97X-D3(BJ)": {"parts": [{"part": "Rh", "count": 1, "Hirshfeld_charge_e": 0.45, "Hirshfeld_spin": 0.68}, {"part": "Cp", "count": 1, "distances_Å": {"Rh–C": [2.135, 2.137, 2.206, 2.243, 2.243]}, "Hirshfeld_charge_e": 0.28, "Hirshfeld_spin": 0.27}, {"part": "CNMe", "count": 1, "distances_Å": {"Rh–C": 2.003}, "Hirshfeld_charge_e": 0.27, "Hirshfeld_spin": 0.05}], "angles_degrees": {"C–Rh–Cp": [132]}, "zero_point_energy_eV": 3.62, "atoms_Å": "Rh 0.000 0.000 0.000; C 2.211 0.331 -0.177; C 1.449 1.312 -0.860; C 0.693 0.637 -1.918; C 1.004 -0.744 -1.863; C 1.857 -0.941 -0.730; H 2.874 0.504 0.671; H 1.464 2.386 -0.677; H 0.052 1.127 -2.651; H 0.600 -1.524 -2.508; H 2.236 -1.905 -0.386; C -1.542 1.238 0.320; N -2.411 1.976 0.482; C -3.496 2.883 0.693; H -3.202 3.618 1.455; H -3.725 3.392 -0.253; H -4.371 2.316 1.036"}}, {"species": "RhCp(CNMe)⁻", "spin": "doublet", "⟨S²⟩_in_ωB97M-V": 0.76, "spins_relaxed": ["doublet", "quartet"], "starts_relaxed": {"by the learned potential": 32, "by DFT": 4}, "in_ωB97X-D3(BJ)": {"parts": [{"part": "Rh", "count": 1, "Hirshfeld_charge_e": 0.04, "Hirshfeld_spin": 0.8}, {"part": "Cp", "count": 1, "distances_Å": {"Rh–C": [2.336, 2.345, 2.347, 2.354, 2.361]}, "Hirshfeld_charge_e": -0.6, "Hirshfeld_spin": 0.14}, {"part": "CNMe", "count": 1, "distances_Å": {"Rh–C": 1.811}, "Hirshfeld_charge_e": -0.44, "Hirshfeld_spin": 0.06}], "angles_degrees": {"C–Rh–Cp": [154]}, "zero_point_energy_eV": 3.517, "atoms_Å": "Rh 0.000 0.000 0.000; C 1.985 -0.966 -0.817; C 2.321 0.240 -0.121; C 1.745 1.336 -0.825; C 1.032 0.807 -1.945; C 1.192 -0.613 -1.943; H 2.293 -1.975 -0.538; H 2.933 0.310 0.780; H 1.832 2.389 -0.557; H 0.477 1.387 -2.683; H 0.772 -1.306 -2.674; C -1.774 0.189 0.314; N -2.978 0.310 0.555; C -3.548 1.494 1.167; H -4.055 1.230 2.113; H -2.784 2.264 1.386; H -4.310 1.938 0.503"}}], "notes_on_the_results": {"doubts": ["ωB97M-V lies 0.32 eV outside the other functionals' range for RhCp(CNMe) → RhCp + CNMe, so the main value is unsure. In smaller compounds of transition metals where it did so, CCSD(T) usually lay towards the others.", "The singlet of RhCp(CNMe) lies too close to its triplet to be sure of its spin.", "In the reference determinant of B2GP-PLYP-D3(BJ), RhCp(CNMe)⁻ is a mixture of spins (⟨S²⟩ is 0.94, against 0.75 for a pure doublet), which makes B2GP-PLYP-D3(BJ) less sure.", "In ωB97M-V, RhCp(CNMe) at the anion's structure is a mixture of spins (⟨S²⟩ is 0.36, against 0.00 for a pure singlet), and no energy is corrected for that."]}, "run_times": ["ωB97X-D3(BJ) relaxations of a neutral species, with its vibrations, and its single points in four functionals and with spin–orbit coupling, and its ions at that structure, its Hartree–Fock orbitals and its dipole in small fields, in PySCF, 2 runs (11 to 17 atoms): 1,481 to 2,475 s each on 8 vCPUs (AMD EPYC).", "search over the ions' shapes, conformers and spins, with the learned potential OrbMol-v2, 5 runs (6 to 17 atoms): 18 to 138 s each on 4 vCPUs (AMD EPYC, Intel Xeon).", "ωB97X-D3(BJ) relaxations of a cation, with its vibrations, and its single points in four functionals and with spin–orbit coupling, in PySCF, 2 runs (11 to 17 atoms): 581 to 1,280 s each on 8 vCPUs (AMD EPYC, Intel Xeon).", "ωB97X-D3(BJ) relaxations of an anion, with its vibrations, and its single points in four functionals and with spin–orbit coupling, in PySCF, 2 runs (11 to 17 atoms): 1,202 to 2,433 s each on 8 vCPUs (AMD EPYC, Intel Xeon).", "search over shapes, conformers and spins, with the learned potential OrbMol-v2 (7 atoms): 27 s on 4 vCPUs (AMD EPYC).", "ωB97X-D3(BJ) relaxations of a neutral species, with its vibrations, and its single points in four functionals and with spin–orbit coupling, and its ions at that structure, its Hartree–Fock orbitals and its dipole in small fields, in PySCF, 3 runs (6 to 10 atoms): 98 to 880 s each on 4 vCPUs (AMD EPYC, Intel Xeon).", "ωB97X-D3(BJ) relaxations of a cation, with its vibrations, and its single points in four functionals and with spin–orbit coupling, in PySCF, 3 runs (6 to 10 atoms): 166 to 617 s each on 4 vCPUs (AMD EPYC).", "ωB97X-D3(BJ) relaxations of an anion, with its vibrations, and its single points in four functionals and with spin–orbit coupling, in PySCF, 3 runs (6 to 10 atoms): 338 to 1,263 s each on 4 vCPUs (AMD EPYC).", "a repeat of two charges' ωB97M-V single points, for the orbital between them, in PySCF (17 atoms): 263 s on 8 vCPUs (AMD EPYC)."]}